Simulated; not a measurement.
{"formula": "Mn2VAl", "space_group": "Fm-3m", "property": "relaxed structure and ground state", "method": {"name": "r²SCAN", "program": "ABINIT 10.8.3", "in_general": "The crystal is relaxed with density functional theory in ABINIT, a plane-wave PAW code, using r²SCAN, a meta-GGA functional, with spin. DFT starts from a learned potential's guess (PET-MAD or PET-OMat) where that lies near the starting structure, and from the starting structure too where the guess goes far. A few collinear magnetic orders are tried wherever a moment survives, and the relaxation keeps the starting symmetry unless such an order lowers it. All this is at 0 K, for perfectly ordered crystals, without zero-point energy, spin–orbit coupling, a Hubbard U or long-range dispersion forces. ABINIT's PAW files are the JTH set, which was made with PBE.", "caveats": ["In our tests r²SCAN made most magnetic metals' net moments too large, a few by over half. A weak moment can be several times too large, and even a large one may not be real."]}, "notes": ["In our tests r²SCAN made most magnetic metals' net moments too large, a few by over half. A weak moment can be several times too large, and even a large one may not be real."], "structure": {"cell": {"a": 6.065}, "sites": [["Mn", "8c", 0.25, 0.25, 0.25], ["V", "4a", 0, 0, 0], ["Al", "4b", 0.5, 0.5, 0.5]], "relaxed_in": "r²SCAN", "starting_structure": "a calculated one from the Materials Project", "before_relaxation": {"space_group": "Fm-3m", "cell": {"a": 6.061}, "sites": [["Mn", "8c", 0.25, 0.25, 0.25], ["V", "4a", 0, 0, 0], ["Al", "4b", 0.5, 0.5, 0.5]]}}, "values": {"volume_Å3_per_atom": 13.94, "density_g_per_cm3": 5.59, "formation_energy_eV_per_atom": -0.361, "band_gap_eV": 0.0, "magnetic_order": "ferrimagnetic", "net_spin_moment_μB_per_formula_unit": 4.2, "largest_atomic_spin_moment_μB": 3.3}, "notes_on_the_results": {"notes": ["Relaxed Mn₂VAl: space group Fm-3m, 4 atoms in the primitive cell, 13.94 Å³ per atom, 5.59 g/cm³", "Neighbours: Mn has 4 V at 2.63 Å, 4 Al at 2.63 Å and 6 Mn at 3.03 Å. V has 8 Mn at 2.63 Å and 6 Al at 3.03 Å. Al has 8 Mn at 2.63 Å and 6 V at 3.03 Å.", "Formation energy: −0.361 eV per atom, from antiferromagnetic δ-Mn (space group Im-3m, lower in r²SCAN than its usual form), bcc V (space group Im-3m) and fcc Al (space group Fm-3m).", "Magnetism: ferrimagnetic, with a net moment of 4.20 μB per formula unit (μ₀M = 0.877 T). Spins are opposed in all of the Mn–V pairs at 2.63 Å and in none of the Mn–Mn pairs at 3.03 Å. The moments within atomic spheres, whose radii are about 0.4 of each atom's shortest bond and so grow with it, are Mn 3.30, V −2.03, Al −0.05 μB.", "This is the lowest state found from seven collinear starts. On the structure relaxed from parallel spins, rougher runs with fewer k-points give the states these energies in meV per Mn or V atom, by the share of pairs that are opposed: this order (all of Mn–V at 2.63 Å and none of Mn–Mn at 3.03 Å), 0; 3/4 of Mn–V at 2.63 Å and half of Mn–Mn at 3.03 Å (1.5 μB on V), +198; 2/3 of Mn–Mn at 3.03 Å (no moment on V), +285. Some spins of a parallel start turned over by themselves, so there is no relaxed parallel state to compare with. The list leaves out further states, from +332 up.", "Band gap (r²SCAN): none, so it is a metal. The density of states at the Fermi level, averaged over about 0.1 eV, is 0.42 per eV per atom. Its spin polarisation is 10%, in favour of the majority spin."]}, "run_times": {"this_calculation": ["ABINIT, r²SCAN single point, 10 runs (spin-polarised): from 78 s (4 atoms, 5×5×5 k-mesh, light settings) to 2.4 h (8 atoms, 216 k-points, light settings) on 16 vCPUs, summing to 5.9 h.", "The learned potential PET-OMat, finite-difference Hessian to precondition DFT's relaxation, 5 runs: from 8 s to 16 s (both of those: 4 atoms) on 4 vCPUs, summing to 60 s.", "ABINIT, r²SCAN relaxation, 5 runs (spin-polarised): from 7.0 min (4 atoms, 432 k-points, 4 steps) to 2.4 h (8 atoms, 196 k-points, 4 steps) on 16 vCPUs, summing to 5.7 h.", "ABINIT, r²SCAN single point with band energies (4 atoms, 2,000 k-points, bands at 72 k-points, spin-polarised): 5.7 min on 16 vCPUs (AMD EPYC).", "Together these used 188 vCPU-hours."]}}